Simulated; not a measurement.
{"formula": "NaYS2", "space_group": "R-3m", "property": "dielectric response", "method": {"name": "r²SCAN perturbation theory, at 0 K", "program": "dft", "known_error": "In our tests against measurements, in r²SCAN, electronic permittivities of main-group and closed-shell compounds were typically 4% too high (65 crystals), and static ones under 20 were 4% off (85, mostly measured at room temperature)."}, "notes": ["The indices and the reflectance, at normal incidence, hold well below the gap and above the vibrations, and the polarisability is by Clausius and Mossotti's relation. A single permittivity is a mean over directions, and the single index and the reflectance follow from the mean electronic permittivity. The principal indices are listed lowest first, and the birefringence is their spread.", "Tensors have x along a and y in the plane of a and b, and a Born tensor is that of the atom at its site's listed position, with a row for each direction of the field.", "The listed frequencies are harmonic, at Γ and transverse, with each degenerate set given once. Stability away from Γ wasn't calculated.", "The remaining notes are on the crystal's structure and ground state.", "The gap in r²SCAN is typically 20 to 30% too narrow, by our tests."], "caution": "Some of these results are doubtful; see the notes after them.", "structure": {"cell": {"a": 3.976, "c": 19.862}, "sites": [["Na", "3a", 0, 0, 0], ["Y", "3b", 0, 0, 0.5], ["S", "6c", 0, 0, 0.2428]], "relaxed_in": "r²SCAN", "starting_structure": "a measured one from the Crystallography Open Database"}, "values": {"static_permittivity": 12.2, "electronic_permittivity": 4.74, "ionic_permittivity": 7.49, "refractive_index": 2.18, "principal_refractive_indices": [2.003, 2.259, 2.259], "birefringence": 0.256, "reflectance_below_the_gap": 0.137, "electronic_polarisability_Å3_per_formula_unit": 12.0, "static_permittivity_tensor": [[14.1, 0, 0], [0, 14.1, 0], [0, 0, 8.54]], "electronic_permittivity_tensor": [[5.1, 0, 0], [0, 5.1, 0], [0, 0, 4.01]], "born_charges_e": [{"site": "Na", "mean": 1.24, "tensor": [[1.06, 0, 0], [0, 1.06, 0], [0, 0, 1.59]]}, {"site": "Y", "mean": 3.43, "tensor": [[4.14, 0, 0], [0, 4.14, 0], [0, 0, 2.02]]}, {"site": "S", "mean": -2.33, "tensor": [[-2.6, 0, 0], [0, -2.6, 0], [0, 0, -1.8]]}], "infrared_active_frequencies_cm-1": [128, 183, 200, 273], "permittivity_that_each_adds": [0.0, 1.16, 5.99, 0.35], "other_optical_frequencies_cm-1": [215, 278], "highest_polar_longitudinal_frequency_cm-1": 332}, "measured": ["Measured: highest zone-centre phonon 279 cm⁻¹ (powder, Raman)."], "ground_state": {"method": "r²SCAN", "program": "dft", "energy_above_hull_meV_per_atom": 0, "magnetic_order": "none"}, "notes_on_the_results": {"notes": ["The k-mesh may be coarse for the vibrations. It wasn't refined further, since a small error in their forces would change the static permittivity by under 4%.", "Of the 7.49 that the ions add to the mean permittivity, 5.99 comes from the vibration at 200 cm⁻¹ (kinetic energy 64% S and 29% Y) and 1.16 from that at 183 cm⁻¹ (82% Na and 17% S). The polar vibrations' mean frequency, weighted by what each adds and taken over inverse squares, is 199 cm⁻¹.", "The lowest optical vibration's kinetic energy is 79% Na and 21% Y, and the highest one's 100% S.", "The structure's symmetry forbids piezoelectricity.", "The remaining notes are on the crystal's structure and ground state.", "Learned potentials relaxed some other structures of this formula and put them higher, and DFT didn't calculate them, so one may still be lower."]}, "run_times": {"this_property": ["r²SCAN DFPT Γ-point phonons, permittivity and Born charges with their ground state (4 atoms, 108 k-points, further k-points of its own for the field's response): 18 s on 4 vCPUs (AMD EPYC)."]}}